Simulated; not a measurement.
{"formula": "NiPtNbO6", "space_group": "P4_2nm", "property": "electric field gradients and quadrupole couplings", "method": {"name": "r²SCAN+U (U = 2.4 eV on Ni)", "program": "our DFT code", "known_error": "In our tests on 74 crystals, none a known magnet or with a U, 83 quadrupole couplings lay typically 10% from the measured ones, but small ones can be far off, and in four salts with nearly degenerate d orbitals Fe's Mössbauer splittings were mostly 1.6 to 3 times too large."}, "notes": ["The gradients are for atoms at rest. Vzz is the tensor's principal value of largest size. A coupling is the size of eQVzz/h, for the isotope's tabulated quadrupole moment Q (Stone, IAEA, INDC(NDS)-0833, 2021). A site's number counts its element's sites in the structure's order.", "Spin–orbit coupling is left out, which can move the gradients at and beside Pt. In our tests it moved some heavy elements' by next to nothing, and Bi's in Bi₂Se₃ by over half.", "The gradient at Ni is less sure than the known error says. In our repeats of gradients over 0.3 × 10²¹ V/m² that passed our other checks, our DFT code's and VASP's sizes differed by over a quarter at 17 of 48 sites of Ni and 12 of 44 of Ir, against 4% of all others.", "The gradients are those of the magnetic state, whose order, uneven filling of the orbitals or slight distortion can give a site a gradient or an asymmetry that the structure's symmetry forbids. Where it makes a site's atoms differ, the largest is given. An NQR line leaves out the hyperfine field of that order, which would split it.", "The remaining notes are on the crystal's structure and ground state.", "r²SCAN+U can choose the wrong magnetic order, or give one to a crystal that really has none."], "caution": "Some of these results are doubtful; see the notes after them.", "structure": {"cell": {"a": 4.657, "c": 9.166}, "sites": [["Ni", "2a", 0, 0, 0], ["Pt", "2a", 0, 0, 0.3338], ["Nb", "2a", 0, 0, 0.673], ["O", "4c", 0.1902, 0.1902, 0.5024], ["O", "4c", 0.1948, 0.1948, 0.1706], ["O", "4c", 0.2038, 0.2038, 0.8273]], "relaxed_in": "r²SCAN+U (U = 2.4 eV on Ni)", "starting_structure": "a calculated one from the Alexandria database"}, "values": {"sites": {"Ni": {"Vzz_1e21_V_per_m2": 0.06, "asymmetry": 0.67, "isotope": "61Ni", "quadrupole_coupling_size_MHz": 0.239, "highest_NQR_line_MHz": 0.128}, "Pt": {"Vzz_1e21_V_per_m2": null}, "Nb": {"Vzz_1e21_V_per_m2": -2.75, "asymmetry": 0.87, "Vzz_axis": "along c", "isotope": "93Nb", "quadrupole_coupling_size_MHz": 21.3, "highest_NQR_line_MHz": 3.32}, "O1": {"Vzz_1e21_V_per_m2": 9.88, "asymmetry": 0.11, "isotope": "17O", "quadrupole_coupling_size_MHz": 6.12, "highest_NQR_line_MHz": 1.83}, "O2": {"Vzz_1e21_V_per_m2": 8.87, "asymmetry": 0.09, "isotope": "17O", "quadrupole_coupling_size_MHz": 5.49, "highest_NQR_line_MHz": 1.64}, "O3": {"Vzz_1e21_V_per_m2": 9.6, "asymmetry": 0.23, "isotope": "17O", "quadrupole_coupling_size_MHz": 5.94, "highest_NQR_line_MHz": 1.76}}}, "ground_state": {"method": "r²SCAN+U", "program": "our DFT code", "energy_above_hull_meV_per_atom": 61, "magnetic_order": "ferromagnetic", "kind_of_order_is_decided_in_this_method": false}, "notes_on_the_results": {"notes": ["In 10²¹ V/m², Vzz comes out as −12.7 (asymmetry 0.61) at Pt. That isn't given as a value, since it's what is left of large parts that cancel, on which our codes have disagreed.", "By Löwdin's projections, Nb's d orbitals hold 3.01 electrons, and dxy + dx²−y² − (dxz + dyz)/2 − dz² is +0.05, with z along the axis of Vzz. These counts move charge from anions to cations, so they compare only between sites with like neighbours, and to about 0.03 electron. A positive imbalance makes Vzz more positive, but uneven p orbitals, which aren't counted, often outweigh it.", "At Ni, O1, O2 and O3, a coarser mesh of k-points may change the gradient by up to a quarter, or by 0.04 × 10²¹ V/m² where it is small.", "Where the asymmetry is near 1, Vzz's sign and axis say little.", "The remaining notes are on the crystal's structure and ground state.", "The magnetic order is undecided, since the lowest states are too close to rank with confidence.", "The electrons with a U may settle in several states, and this is the lowest that a search found in this cell.", "The crystal comes out as a metal with its U, which suits insulators: a U favours moments, and an order of charges or orbitals that would open a gap can be missed.", "Spin–orbit coupling takes the ground state's density of states at the Fermi level from 0.30 to 0.43 per eV per atom."]}, "run_times": {"this_property": ["Our DFT code, r²SCAN+U single point with electric field gradients, 2 runs (18 atoms, spin-polarised): 44 s (432 k-points) and 74 s (968 k-points) on 16 vCPUs (AMD EPYC).", "Our DFT code, r²SCAN+U single point (18 atoms, 512 k-points, spin-polarised): 69 s on 16 vCPUs (AMD EPYC).", "Together these used 50 vCPU-minutes."]}}